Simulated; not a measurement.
{"formula": "Ca3Y3ScSe8", "space_group": "R-3m", "property": "relaxed structure and formation energy", "method": {"name": "r²SCAN+rVV10", "program": "dft"}, "notes": ["A learned potential took the relaxation's first steps, and DFT finished it. No distortion of lower symmetry was looked for, except any that an order of spins or orbitals brings, so the crystal may be unstable against one.", "The hull is built from a list of measured and predicted phases of these elements, in the same method. Most of those were relaxed by a learned potential and then loosely by DFT, which in a few left the potential's cell as it was.", "In our tests the cohesive energies of 22 transition metals missed by 0.4 eV per atom on average, and a compound carries its elements' errors in proportion.", "The states at the Fermi level are averaged over about 0.1 eV.", "A label such as Se1 counts that element's sites, in the structure's order.", "Our list of phases has no other structure of this formula, so none was compared."], "structure": {"cell": {"a": 8.091, "c": 20.277}, "sites": [["Ca", "9d", 0.5, 0, 0.5], ["Y", "9e", 0.5, 0, 0], ["Sc", "3a", 0, 0, 0], ["Se", "6c", 0, 0, 0.2512], ["Se", "18h", 0.1619, 0.8381, 0.0788]], "relaxed_in": "r²SCAN+rVV10", "before_relaxation": {"source": "a calculated one from the Alexandria database", "space_group": "R-3m", "cell": {"a": 8.152, "c": 20.515}, "sites": [["Ca", "9d", 0.5, 0, 0.5], ["Y", "9e", 0.5, 0, 0], ["Sc", "3a", 0, 0, 0], ["Se", "6c", 0, 0, 0.2513], ["Se", "18h", 0.1615, 0.8385, 0.0783]]}}, "values": {"formation_energy_eV_per_atom": -2.187, "energy_above_hull_meV_per_atom": 21, "cohesive_energy_eV_per_atom": 5.22, "band_gap_eV": 0.0, "states_at_fermi_level_per_eV_per_atom": 0.27, "unenhanced_sommerfeld_coefficient_mJ_per_K2_per_mol_of_atoms": 0.65, "density_g_per_cm3": 4.61, "volume_Å3_per_atom": 25.54, "magnetic_order": "none", "dimensions_of_bonding": 3, "is_polar": false, "nearest_neighbours_Å": {"Sc–Se": 2.77, "Y–Se": 2.86, "Ca–Se": 2.9}, "neighbours": {"Ca": "6 Se (2 at 2.90 and 4 at 2.91 Å) [CaSe₆ octahedron, angles 85 to 95°]", "Y": "6 Se (4 at 2.86 and 2 at 2.87 Å) [YSe₆ octahedron, angles 87 to 93°]", "Sc": "6 Se at 2.77 Å [ScSe₆ octahedron]", "Se1": "3 Y at 2.87 Å and 3 Ca at 2.90 Å", "Se2": "1 Sc at 2.77 Å, 2 Y at 2.86 Å and 2 Ca at 2.91 Å"}, "lowest_mixture_of_other_formulas": [{"formula": "CaSe", "space_group": "Fm-3m", "share_of_atoms": 0.4, "formation_energy_eV_per_atom": -2.337, "structure_is_from": "the Materials Project"}, {"formula": "Y3Se4", "space_group": "C2/m", "share_of_atoms": 0.233, "formation_energy_eV_per_atom": -2.182, "structure_is_by_analogy": true}, {"formula": "Y5Se6", "space_group": "C2/m", "share_of_atoms": 0.22, "formation_energy_eV_per_atom": -2.163, "structure_is_from": "Alexandria"}, {"formula": "Sc5Se6", "space_group": "C2/m", "share_of_atoms": 0.147, "formation_energy_eV_per_atom": -1.963, "structure_is_from": "Alexandria"}], "energy_above_that_mixture_meV_per_atom": 21}, "notes_on_the_results": {"notes": ["Through its 6 Se, Ca shares edges with 4 Ca, 4 Y and 2 Sc, and corners with 6 Y. Through its 6 Se, Y shares edges with 4 Ca, 4 Y and 2 Sc, and corners with 6 Ca. Through its 6 Se, Sc shares edges with 6 Ca and 6 Y.", "The formation energy is relative to fcc Ca, hcp Y (ferromagnetic in r²SCAN+rVV10, unlike the real metal; the moments lower that metal by about 40 meV per Y atom), hcp Sc (ferromagnetic in r²SCAN+rVV10, unlike the real metal; the moments lower that metal by about 40 meV per Sc atom) and trigonal Se.", "No lower state came from starting with parallel spins.", "Its Fermi level lies about 0.9 eV above a gap of about 1.6 eV, with 2 electrons between them for every 15 atoms."], "on_the_method": {"known_error": "On compounds with a large volume per atom in our tests, it missed measured formation enthalpies by 0.06 eV per atom and volumes by 1.7% on average. Its competing phases and elements may have used any of our builds. Put on one zero, their energies agreed within 0.13 meV per atom in nine of ten, but about one magnetic run in fifty ended in another state."}}, "run_times": {"relaxation_and_ground_state": ["The learned potential PET-MAD, first guess at the structure, which DFT may not use (15 atoms): 9 s on 4 vCPUs (AMD EPYC).", "r²SCAN+rVV10 single point, 2 runs (15 atoms): 12 s (108 k-points, light settings) and 17 s (3×3×3 k-mesh, spin-polarised) on 4 vCPUs (AMD EPYC).", "r²SCAN+rVV10 single point, 3 runs (15 atoms): from 8 s (108 k-points, spin-polarised, light settings) to 13 s (6×6×6 k-mesh) on 16 vCPUs (AMD EPYC), summing to 30 s.", "r²SCAN+rVV10 relaxation (15 atoms, 100 k-points, 5 steps): 12 s on 16 vCPUs (AMD EPYC).", "r²SCAN+rVV10 single point with band energies (15 atoms, 5×5×5 k-mesh, bands at 65 k-points): 18 s on 16 vCPUs (AMD EPYC).", "Together these used 19 vCPU-minutes."]}}